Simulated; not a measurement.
{"formula": "C26H28O2S4", "space_group": "P-1", "property": "band gap", "method": {"name": "HSE06, without phonons or spin–orbit coupling, but for the values that name the coupling", "program": "dft", "known_error": ""}, "notes": ["Coordinates of k are in the reciprocal axes of the conventional cell."], "values": {"band_gap_eV": 0.91, "gap_type": "direct", "valence_top_at": "zone-boundary point k = (0.5, 0.5, 0.5)", "conduction_bottom_at": "zone-boundary point k = (0.5, 0.5, 0.5)", "least_direct_gap_eV": 0.91, "band_gap_with_spin_orbit_eV": 0.91}, "structure": {"cell": {"a": 5.631, "b": 8.972, "c": 11.439, "alpha": 79.24, "beta": 80.31, "gamma": 86.6}, "sites": [["C", "2i", 0.028, 0.2135, 0.3748], ["C", "2i", 0.163, 0.7006, 0.5499], ["C", "2i", 0.2148, 0.1239, 0.04], ["C", "2i", 0.2212, 0.3086, 0.296], ["C", "2i", 0.2507, 0.1708, 0.6708], ["C", "2i", 0.3495, 0.8055, 0.4684], ["C", "2i", 0.4125, 0.8018, 0.0869], ["C", "2i", 0.4183, 0.6177, 0.8276], ["C", "2i", 0.4298, 0.2785, 0.5872], ["C", "2i", 0.4475, 0.2629, 0.2453], ["C", "2i", 0.4584, 0.5216, 0.1649], ["C", "2i", 0.4598, 0.0755, 0.9871], ["C", "2i", 0.4611, 0.3352, 0.9008], ["H", "2i", 0.0599, 0.8438, 0.6828], ["H", "2i", 0.0772, 0.6381, 0.4954], ["H", "2i", 0.1139, 0.1229, 0.4333], ["H", "2i", 0.0892, 0.2306, 0.7075], ["H", "2i", 0.193, 0.0874, 0.6237], ["H", "2i", 0.2548, 0.6158, 0.6104], ["H", "2i", 0.2281, 0.814, 0.1301], ["H", "2i", 0.2367, 0.631, 0.8743], ["H", "2i", 0.2658, 0.8764, 0.3962], ["H", "2i", 0.3292, 0.1084, 0.7473], ["H", "2i", 0.3442, 0.3459, 0.5144], ["H", "2i", 0.4082, 0.8835, 0.5206], ["H", "2i", 0.4875, 0.8541, 0.7392], ["H", "2i", 0.4866, 0.3601, 0.6365], ["O", "2i", 0.0631, 0.0513, 0.1125], ["S", "2i", 0.1738, 0.5003, 0.2515], ["S", "2i", 0.166, 0.3213, 0.9793]], "relaxed_in": "r²SCAN+rVV10", "starting_structure": "a measured one from the Crystallography Open Database"}, "ground_state": {"method": "r²SCAN+rVV10", "program": "dft", "energy_above_hull_meV_per_atom": 137, "band_gap_eV": 0.56, "magnetic_order": "none"}, "notes_on_the_results": {"notes": ["Spin–orbit coupling doesn't change the gap in r²SCAN on this structure, and so is taken not to change HSE06's.", "The remaining notes are on the crystal's structure and ground state.", "Its volume ends 5% smaller than in the measured structure from which it began. The calculation leaves out thermal and zero-point expansion."]}, "run_times": {"this_property": ["HSE06 single point with band energies (60 atoms, 20 k-points, bands at 6 k-points): 56 s on 32 vCPUs (Intel Xeon).", "r²SCAN single point, 2 runs (60 atoms): 10 s (20 k-points) and 44 s (84 k-points) on 16 vCPUs (Intel Xeon).", "r²SCAN single point with band energies, 2 runs (60 atoms, 54 k-points): 16 s (bands at 7 k-points) and 42 s (bands at 153 k-points) on 16 vCPUs.", "r²SCAN+SOC single point with band energies (60 atoms, 30 k-points, with a search for the band edges over many further k-points): 39 s on 16 vCPUs (Intel Xeon).", "Together these used 70 vCPU-minutes.", "Of these, the runs added for a study of the band edges with spin–orbit coupling (methods run: r²SCAN, r²SCAN+SOC) used 40 vCPU-minutes.", "A calculation may also rest on runs that weren't added for it."]}}